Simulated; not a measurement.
{"formula": "Ba2YInSe5", "space_group": "Cmc2_1", "property": "the band gap in LAK, TASK, mTASK or HLE17, semilocal stand-ins for a hybrid", "method": {"name": "a meta-GGA made for gaps, starting from the crystal as relaxed in r²SCAN+rVV10", "program": "VASP 6.6.1", "settings": {"functional": "mTASK"}, "run_in": "mTASK", "in_general": "Each meta-GGA is self-consistent on the ground state's structure and magnetic order, without spin–orbit coupling. In our tests against measured gaps, mean errors for s–p semiconductors and wide-gap insulators were: TASK +0.1 and −0.5 eV, mTASK +0.4 and +0.5, LAK −0.2 and −2.4, HLE17 −0.3 and −1.7, and r²SCAN −0.6 and −2.5. All were low for oxides with empty d shells, and TASK averaged −0.7 in oxides and fluorides. VASP gives the levels, and our own scripts find the band edges. Any check in GPAW calls Libxc through a wrapper of our own for LAK and HLE17, and makes some of its PAW files afresh."}, "structure": {"cell": {"a": 4.27, "b": 18.811, "c": 13.322}, "sites": [["Ba", "4a", 0, 0.1172, 0], ["Ba", "4a", 0, 0.1325, 0.3679], ["Y", "4a", 0, 0.2107, 0.6639], ["In", "4a", 0, 0.4482, 0.2449], ["Se", "4a", 0, 0.05, 0.6314], ["Se", "4a", 0, 0.291, 0.0238], ["Se", "4a", 0, 0.3129, 0.3127], ["Se", "4a", 0, 0.3568, 0.6813], ["Se", "4a", 0, 0.4948, 0.9163]], "relaxed_in": "r²SCAN+rVV10", "starting_structure": "a measured one from the Crystallography Open Database"}, "values": {"band_gap_in_mTASK_in_eV": 2.54, "excess_of_the_least_direct_gap_over_the_band_gap_in_mTASK_in_eV": 0}, "notes_on_the_results": {"notes": ["Band gap in mTASK, by VASP, on the structure that r²SCAN+rVV10 gave: 2.54 eV, direct, at Γ.", "Band gap in r²SCAN+rVV10 itself, by our DFT code in the ground state: 1.58 eV, direct, at Γ."]}, "run_times": {"this_calculation": ["VASP, mTASK ground state and band-edge search (18 atoms, 20 k-points): 19 min on 16 vCPUs (Intel Xeon)."]}}